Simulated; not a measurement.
{"material": "R-3m YOF(01-12) on Fm-3m Au(111)", "what": "A dielectric film's permittivity, and the inverse capacitance of its ideal interface, calculated in r²SCAN+rVV10", "check_against_measurements": "The interface capacitance from this method failed its check against measurements, so it is only an ideal, abrupt interface's and shouldn't be taken for a real device's. On six measured capacitors it did worse than guessing, being about 60 m²/F too low for two of amorphous Al₂O₃, for which sapphire stood in, and from 7 too low to 9 too high for the others. The permittivities were far better than guessing, but also missed the bars that were set beforehand: the static one through a few crystals with soft modes, and the electronic one narrowly.", "cell": {"method": "Both lattices are from r²SCAN+rVV10 in VASP, and the electrode is strained to fit the film. This is the pair's smallest fit, whose faces needn't be those that would grow. The learned potential PET-MAD, with D3's dispersion, relaxed 32 placings and chose the endings and how the two lie. r²SCAN+rVV10 in our DFT code then relaxed the stack to 0.01 eV/Å, within any symmetry that it nearly had, and with the electrode's last 3 Å held where that potential left it. The DFT runs have no spin. It wasn't searched for unstable modes, and nothing tests whether the two would react.", "film": {"bulk_lattice_lengths_A": [3.786, 3.786, 18.832], "atoms": 84, "thickness_between_outer_atoms_A": 20.2, "plane_at_the_interface_before_relaxing": "2 F and 2 O"}, "electrode": {"bulk_lattice_lengths_A": [4.112, 4.112, 4.112], "atoms": 35, "thickness_between_outer_atoms_A": 9.7, "plane_at_the_interface_before_relaxing": "7 Au", "strain_in_the_plane": "−0.2% and −1.6%"}, "shortest_distance_across": "2.45 Å, from the electrode's Au to the film's O"}, "definitions": "The permittivity is along the film's normal. For a film of thickness t, 1/C per area is t/(ε ε₀) plus this one interface's inverse capacitance, and a capacitor's other interface adds its own. t counts from where the film would begin if all its atoms had the density of its middle, and each Å by which that plane is moved into the film adds 11.29/ε m²/F. A negative value only means that the film acts thinner than t. The added oxide thickness is the same quantity in Å of SiO₂. The electrode's imperfect screening is included. A small part of that, the Fermi level's rise within its bands, was worked out from its levels outside the program. Here t counts from 1.57 Å above the electrode's highest atom. Our DFT code's own output counts t from the input's dielectric_boundary, midway between the two sides, and lacks that small part, so it prints another value.", "with_relaxed_ions": {"method": "r²SCAN+rVV10, on 4×4 k-points with 0.15 eV of Gaussian smearing. A charged sheet over the film draws in 3×10¹² electrons per cm², and the values come from a straight line through the potential's change in the film. The ions relax in its field, at 0 K, with the film free along its normal and in shear but clamped in its plane. Constant forces cancel those that the first relaxation left.", "program": "Our DFT code (PAW, 500 eV)", "known_error": "The permittivity was a median of 4% from measurements at room temperature, on 39 crystals, but four of the five measured above 30 came out 18 to 110% too high. The inverse capacitance failed its check, and in trials on about 40 stacks a thicker film, a tighter relaxation or an electrode's finer k-mesh moved it by up to 0.8 m²/F, but for one that then fell into another structure.", "errors_from_the_lines_bend_and_any_leak_alone": {"permittivity": 0.01, "inverse_capacitance_m2_per_F": 0.01}, "static_permittivity": 12.0, "inverse_interface_capacitance_m2_per_F": 0.7, "added_oxide_thickness_A": 0.2}, "with_frozen_ions": {"method": "r²SCAN+rVV10, on 4×4 k-points with 0.15 eV of Gaussian smearing. A charged sheet over the film draws in 3×10¹² electrons per cm², and the values come from a straight line through the potential's change in the film. The ions are frozen.", "program": "Our DFT code (PAW, 500 eV)", "known_error": "The permittivity was 5% too high on average, against 36 measured crystals. This inverse capacitance wasn't compared with measurements. A k-mesh twice as fine moved it by up to 0.3 m²/F on ten electrodes. VASP repeated it within 0.5 on five of the six stacks that had a value in both codes.", "errors_from_the_lines_bend_and_any_leak_alone": {"permittivity": 0.0006, "inverse_capacitance_m2_per_F": 0.007}, "electronic_permittivity": 3.31, "inverse_interface_capacitance_m2_per_F": 1.6, "added_oxide_thickness_A": 0.5}, "bulk_crystal": {"method": "The dielectric response of the film's bulk crystal in r²SCAN+rVV10, along the film's normal, at 0 K and in a fixed cell", "program": "our DFT code", "known_error": "Against measurements, the electronic value was 5% too high on average (41 crystals). The static one was a median of 5% off (43), but up to 60% too high where a mode is soft, and over three times too high in rutile.", "pressure_at_this_lattice_GPa": 0.0, "static_permittivity": 12.1, "electronic_permittivity": 3.31}, "structure": {"about": "As relaxed above. The first 84 atoms are the film's.", "cell_in_the_plane_A": [[-7.572, 0.0], [-3.786, -6.647]], "symbols": "O F Y Y F O O F Y Y F O O F Y Y F O O F Y Y F O O F Y Y F O O F Y Y F O O F Y Y F O O F Y Y F O O F Y Y F O O F Y Y F O O F Y Y F O O F Y Y F O O F Y Y F O O F Y Y F O Au Au Au Au Au Au Au Au Au Au Au Au Au Au Au Au Au Au Au Au Au Au Au Au Au Au Au Au Au Au Au Au Au Au Au", "positions_A": "-6.04 -2.83 38.13; -7.94 -6.19 38.28; -6.04 -4.89 37.40; -7.94 -1.92 37.38; -6.04 -0.51 36.69; -4.15 -4.07 36.56; -7.94 -1.69 35.14; -6.04 -5.17 35.05; -7.94 -3.83 34.35; -6.04 -0.81 34.29; -4.15 -6.11 33.59; -6.04 -2.94 33.51; -6.04 -0.60 32.03; -7.94 -4.10 31.95; -6.04 -2.74 31.27; -4.15 0.28 31.17; -6.04 -5.02 30.48; -4.15 -1.86 30.42; -7.94 -6.17 28.92; -6.04 -3.01 28.86; -7.94 -1.66 28.17; -6.04 -5.29 28.08; -4.15 -3.94 27.39; -6.04 -0.78 27.33; -6.04 -5.09 25.83; -7.94 -1.93 25.77; -6.04 -0.59 25.08; -7.93 -4.21 24.98; -6.04 -2.86 24.29; -4.15 0.30 24.23; -7.93 -4.01 22.74; -6.04 -0.85 22.67; -7.93 -6.15 21.98; -6.04 -3.13 21.89; -4.15 -1.78 21.17; -6.04 -5.26 21.13; -6.04 -2.93 19.65; -7.94 0.24 19.60; -6.05 -5.07 18.87; -7.94 -2.04 18.83; -6.03 -0.71 18.19; -4.14 -4.18 18.09; -2.26 -2.83 38.13; -4.15 -6.19 38.28; -9.83 -4.89 37.40; -4.15 -1.92 37.38; -2.26 -0.51 36.69; -7.94 -4.07 36.56; -4.15 -1.69 35.14; -9.83 -5.17 35.05; -4.15 -3.83 34.35; -2.26 -0.81 34.29; -7.94 -6.11 33.59; -2.26 -2.94 33.51; -2.26 -0.60 32.03; -4.15 -4.10 31.95; -2.26 -2.74 31.27; -7.94 0.28 31.17; -9.83 -5.02 30.48; -7.94 -1.86 30.42; -4.15 -6.17 28.92; -2.26 -3.01 28.86; -4.15 -1.66 28.17; -9.83 -5.29 28.08; -7.94 -3.94 27.39; -2.26 -0.78 27.33; -9.83 -5.09 25.83; -4.15 -1.93 25.77; -2.26 -0.59 25.08; -4.15 -4.21 24.98; -2.26 -2.85 24.30; -7.94 0.30 24.23; -4.15 -4.01 22.74; -2.25 -0.85 22.66; -4.15 -6.15 21.98; -9.83 -3.13 21.89; -7.93 -1.78 21.17; -9.83 -5.26 21.14; -2.26 -2.92 19.67; -4.14 0.24 19.59; -9.82 -5.07 18.90; -4.15 -2.06 18.82; -2.25 -0.71 18.19; -7.95 -4.14 18.10; -4.80 -1.46 6.00; -5.88 -2.73 8.47; -4.24 -3.06 10.85; -4.80 -1.47 13.17; -5.88 -2.72 15.60; -8.04 -5.26 6.00; -9.12 -6.53 8.47; -3.72 -0.20 10.82; -8.04 -5.27 13.20; -9.12 -6.53 15.57; -2.09 -0.51 6.00; -3.17 -1.78 8.47; -1.56 -2.12 10.84; -2.09 -0.54 13.16; -3.20 -1.79 15.59; -5.34 -4.31 6.00; -6.42 -5.58 8.47; -4.79 -5.90 10.83; -5.32 -4.31 13.21; -6.41 -5.61 15.54; -10.75 -6.21 6.00; -8.04 -0.83 8.47; -6.43 -1.15 10.85; -10.77 -6.20 13.24; -8.05 -0.87 15.61; -2.63 -3.36 6.00; -3.71 -4.63 8.47; -9.67 -4.95 10.84; -2.62 -3.40 13.29; -3.73 -4.65 15.72; -7.50 -2.41 6.00; -8.58 -3.68 8.47; -6.95 -4.00 10.84; -7.51 -2.44 13.21; -8.56 -3.70 15.72"}, "run_times": ["structure search with the learned potential PET-MAD and D3 (119 atoms): 132 s on 16 vCPUs (Intel Xeon).", "r²SCAN+rVV10 relaxation of the stack in our DFT code (119 atoms): 1,229 s on 16 vCPUs (AMD EPYC).", "r²SCAN+rVV10 gating of the stack with frozen ions in our DFT code (119 atoms): 831 s on 16 vCPUs (AMD EPYC).", "r²SCAN+rVV10 gating of the stack with relaxed ions in our DFT code (119 atoms): 2,517 s on 32 vCPUs (AMD EPYC).", "r²SCAN+rVV10 dielectric response of the bulk crystal in our DFT code (6 atoms): 47 s on 16 vCPUs (AMD EPYC)."]}